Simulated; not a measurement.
{"formula": "Mg3V2O8", "space_group": "R-3m", "property": "point defect", "of": {"defect": "interstitial O"}, "method": {"name": "HSE06 supercell at one k-point, with the atoms held where r²SCAN left them after a search in PBEsol, and corrected for its size", "program": "VASP 6.6.1, with our DFT code for the band gap and the permittivities, and pydefect 0.10.1 for the correction"}, "notes": ["Charges from +4 to −2 were calculated, in a supercell of 78 atoms whose images lie 9.8 Å apart. There, at one mean-value k-point, away from Γ, VASP relaxed 25 defect structures with PBEsol, and then, with r²SCAN, the best at each charge that the defect held. A relaxation stops, often at its first step in the second functional, once it is predicted to gain under 4 meV more in the first or 8 meV in the second, and that gain is counted. One that runs out of steps may have up to 50 meV left. The size correction (after Kumagai and Oba) uses a static permittivity of 8.4 to 9.3 by axis.", "Each charge's spin was chosen at a k-point that splits degenerate levels, and in PBEsol unless another came close there, so a higher one may be the true one. Only its likeliest places were calculated, so a lower one may have been missed. Only the nearest neighbours are listed, so longer bonds may be left out.", "The remaining notes are on the crystal's structure and ground state.", "In our tests on thirteen oxides of pentavalent V, the gap in r²SCAN was from 13% narrower than the measured one to 30% wider, and more often wider."], "caution": "Some of these results are doubtful; see the notes after them.", "values": {"host_band_gap_eV": 4.98, "stable_charges": [2, 1, 0, -2], "further_charges_may_be_stable": true, "transition_levels": [{"charges": "+2/+1", "above_valence_band_eV": 0.84, "below_conduction_band_eV": 4.14}, {"charges": "+1/0", "above_valence_band_eV": 1.61, "below_conduction_band_eV": 3.36}, {"charges": "0/-2", "above_valence_band_eV": 3.87, "below_conduction_band_eV": 1.11}]}, "structure": {"cell": {"a": 5.992, "c": 13.728}, "sites": [["Mg", "9d", 0.5, 0, 0.5], ["V", "6c", 0, 0, 0.3759], ["O", "6c", 0, 0, 0.2445], ["O", "18h", 0.154, 0.846, 0.5824]], "relaxed_in": "r²SCAN", "starting_structure": "a calculated one from the Materials Project"}, "ground_state": {"method": "r²SCAN", "program": "our DFT code", "energy_above_hull_meV_per_atom": 19, "magnetic_order": "none"}, "notes_on_the_results": {"notes": ["VASP then ran HSE06 on seven of the defect's structures and on the perfect cell, with the atoms held. Those are the states that were stable in r²SCAN or might become so, and the hybrid hasn't tested any other charge. The valence-band top is the perfect cell's highest level, moved by r²SCAN's step from its k-point to the true top, and the gap of 5.0 eV is HSE06's by our DFT code.", "As the Fermi level rises through the gap, the defect's charge goes from +2 to +1, then 0, then −2. (+2/+1) lies 0.84 eV above the valence-band top and 4.14 eV below the conduction-band bottom. (+1/0) lies 1.61 eV above the valence-band top and 3.36 eV below the conduction-band bottom. (0/−2) lies 3.87 eV above the valence-band top and 1.11 eV below the conduction-band bottom. It takes more than one electron at once, but there the charge −1 lies 0.09 eV higher, so near that a negative U isn't shown.", "Counting from the valence-band top, the study from r²SCAN's energies, in the same gap, has (+3/+2) at 0.06 eV; (+2/+1) at 0.59 eV; (+1/0) at 1.71 eV; (0/−1) at 3.58 eV; (−1/−2) at 3.86 eV.", "At a charge of −2, it has 2 V at 1.85 to 1.89 Å, 2 Mg at 2.03 to 2.08 Å and 2 O at 2.16 to 2.24 Å. At a charge of 0, it has 1 O at 1.41 Å. At a charge of +1, with one unpaired electron and 71% of the atoms' spin on two O, it has 1 O at 1.37 Å. At a charge of +2, it has 2 O at 1.46 Å.", "At a charge of +3, HSE06 leaves a force of 1.9 eV/Å, net of any in the perfect cell, on an atom of a localised state that misses being stable by 0.38 eV, so that state might gain up to some tenths of an eV by relaxing.", "In r²SCAN another spin lay about as low at a charge of +2. The hybrid wasn't run with that spin, so such a charge may be more stable than it seems here.", "In the study in r²SCAN, the last hole at a charge of +2 is bound hardly more deeply, if at all, than one that traps itself in the perfect crystal, which gains 0.52 eV with its self-interaction avoided. So it may belong or pass to the host, and that charge may not be stable. In such a compound of V, HSE06's gap may be too wide as well as too narrow, and the levels' depths err with it.", "The remaining notes are on the crystal's structure and ground state.", "The crystal lies 19 meV per atom above another structure of this formula, one from the Materials Project in space group Cmce."], "on_the_method": {"known_error": "This sort of defect wasn't checked systematically, but donors' levels deeper than 0.1 eV were 0.3 eV from measured ones on average, and anion vacancies' 0.5 eV."}}, "run_times": {"this_property": ["Our DFT code, r²SCAN single point (13 atoms, 4×4×4 k-mesh): 5 s on 4 vCPUs (AMD EPYC).", "Our DFT code, HSE06 single point with band energies (13 atoms, 50 k-points, bands at 4 k-points): 32 s on 16 vCPUs (AMD EPYC).", "Our DFT code, r²SCAN single point with band energies (13 atoms, 5×5×5 k-mesh, bands at 4 k-points): 6 s on 4 vCPUs (AMD EPYC).", "Our DFT code, r²SCAN DFPT Γ-point phonons, permittivity and Born charges with their ground state (13 atoms, 4×4×4 k-mesh, further k-points of its own for the field's response): 18 s on 16 vCPUs (AMD EPYC).", "pydefect, finite-size charge corrections, 44 runs: 2 to 8 s each on 4 vCPUs, summing to 2.3 min.", "Its runs, timed or not, include those on the perfect crystal, and the semilocal search for the defect's structures."]}}